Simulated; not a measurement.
{"series": "Ions by the loss of SiH3 from SnHₙ(SiH3), in the gas", "what_changes": "the number of H ligands, n", "about": "These values are gathered from the members' own records, and the series may have further members that aren't given here. A pair of members is compared in the methods that have both. The methods disagree on it if two put it in opposite orders, each by more than any stated margin, and it's otherwise too close to tell if one is within that margin. Signs are counted likewise. A percentage is null where the mean size is within the margin. Agreement between methods doesn't show that they're right.", "quantities": [{"quantity": "the threshold at 0 K of dissociative attachment, with the electron on what is lost, in eV", "methods_and_checks": ["A threshold is the least energy that an electron has to bring for the parts at rest, with no barrier or resonance calculated, and a negative one means that the step gives out energy. Single points in PySCF, in a triple-zeta basis with diffuse functions (quadruple zeta for CCSD(T)), on ωB97X-D3(BJ) structures, with a shared spin–orbit shift and, unless the value is vertical, zero-point energy. A member may never have been made. Each ion has the lowest form that any start reached. Other isomers weren't searched for, and may lie lower. Thresholds of attachment aren't checked against measurements."], "members": [{"member": "e⁻ + Sn(SiH3) → Sn + SiH3⁻", "note": "One determinant may give only part of the spin–orbit lowering of the free Sn, so thresholds that produce it may be too high.", "ωB97M-V": 0.73, "PBE0-D3(BJ)": 0.85, "r²SCAN-D4": 0.82, "B2GP-PLYP-D3(BJ)": 0.93, "CCSD(T)": 0.74}, {"member": "e⁻ + SnH(SiH3) → SnH + SiH3⁻", "ωB97M-V": 0.74, "PBE0-D3(BJ)": 0.85, "r²SCAN-D4": 0.77, "B2GP-PLYP-D3(BJ)": 0.95, "CCSD(T)": 0.78}, {"member": "e⁻ + SnH2(SiH3) → SnH2 + SiH3⁻", "ωB97M-V": 0.3, "PBE0-D3(BJ)": 0.48, "r²SCAN-D4": 0.5, "B2GP-PLYP-D3(BJ)": 0.5, "CCSD(T)": 0.33}, {"member": "e⁻ + SnH3(SiH3) → SnH3 + SiH3⁻", "ωB97M-V": 1.4, "PBE0-D3(BJ)": 1.47, "r²SCAN-D4": 1.37, "B2GP-PLYP-D3(BJ)": 1.62, "CCSD(T)": 1.46}], "agreement": {"margin": 0.05, "all methods": {"on_each_member's_sign": {"agree": 4, "disagree": 0}, "on_each_pair's_order": {"agree": 5, "disagree": 0, "too_close_to_tell": 1}}, "PBE0-D3(BJ) against ωB97M-V": {"on_each_member's_sign": {"agree": 4, "disagree": 0}, "on_each_pair's_order": {"agree": 5, "disagree": 0, "too_close_to_tell": 1}, "mean_difference": 0.12, "mean_absolute_difference_as_percent_of_the_mean_size": 15.1, "mean_absolute_difference_in_changes_between_members_as_percent_of_their_mean_size": 10.3}, "r²SCAN-D4 against ωB97M-V": {"on_each_member's_sign": {"agree": 4, "disagree": 0}, "on_each_pair's_order": {"agree": 5, "disagree": 0, "too_close_to_tell": 1}, "mean_difference": 0.0725, "mean_absolute_difference_as_percent_of_the_mean_size": 11.0, "mean_absolute_difference_in_changes_between_members_as_percent_of_their_mean_size": 22.7}, "B2GP-PLYP-D3(BJ) against ωB97M-V": {"on_each_member's_sign": {"agree": 4, "disagree": 0}, "on_each_pair's_order": {"agree": 5, "disagree": 0, "too_close_to_tell": 1}, "mean_difference": 0.208, "mean_absolute_difference_as_percent_of_the_mean_size": 26.2, "mean_absolute_difference_in_changes_between_members_as_percent_of_their_mean_size": 2.1}, "CCSD(T) against ωB97M-V": {"on_each_member's_sign": {"agree": 4, "disagree": 0}, "on_each_pair's_order": {"agree": 5, "disagree": 0, "too_close_to_tell": 1}, "mean_difference": 0.035, "mean_absolute_difference_as_percent_of_the_mean_size": 4.4, "mean_absolute_difference_in_changes_between_members_as_percent_of_their_mean_size": 4.8}}}, {"quantity": "the threshold at 0 K of dissociative ionisation, in eV", "methods_and_checks": ["A threshold is the least energy that an electron has to bring for the parts at rest, with no barrier or resonance calculated, and a negative one means that the step gives out energy. Single points in PySCF, in a triple-zeta basis with diffuse functions (quadruple zeta for CCSD(T)), on ωB97X-D3(BJ) structures, with a shared spin–orbit shift and, unless the value is vertical, zero-point energy. A member may never have been made. Each ion has the lowest form that any start reached. Other isomers weren't searched for, and may lie lower. The check that follows covers only the members that are marked as within it. On 16 measured thresholds of dissociative ionisation (of halomethanes, three hydrides and three carbonyls), ωB97M-V is off by a mean of 0.25 eV (2.1%), which passes the limit of 3% that was set beforehand, as do its trends."], "members": [{"member": "e⁻ + Sn(SiH3) → Sn⁺ + SiH3 + 2 e⁻", "ωB97M-V": 9.22, "PBE0-D3(BJ)": 9.32, "r²SCAN-D4": 9.34, "B2GP-PLYP-D3(BJ)": 9.24, "CCSD(T)": 9.25}, {"member": "e⁻ + SnH(SiH3) → SnH⁺ + SiH3 + 2 e⁻", "ωB97M-V": 9.46, "PBE0-D3(BJ)": 9.52, "r²SCAN-D4": 9.51, "B2GP-PLYP-D3(BJ)": 9.46, "CCSD(T)": 9.46}, {"member": "e⁻ + SnH2(SiH3) → SnH2⁺ (as loosely held pieces) + SiH3 + 2 e⁻", "note": "SnH2⁺ has 2 stretched or broken Sn–H bonds (2.47 Å) and 1 new H–H contact at a bonding distance (0.76 Å). Without the long bonds, its pieces are Sn (Hirshfeld charge +0.86) and H2 (Hirshfeld charge +0.14). So this value isn't comparable with an intact ion's.", "ωB97M-V": 9.47, "PBE0-D3(BJ)": 9.55, "r²SCAN-D4": 9.59, "B2GP-PLYP-D3(BJ)": 9.37, "CCSD(T)": 9.45}, {"member": "e⁻ + SnH3(SiH3) → SnH3⁺ + SiH3 + 2 e⁻", "ωB97M-V": 10.41, "PBE0-D3(BJ)": 10.41, "r²SCAN-D4": 10.39, "B2GP-PLYP-D3(BJ)": 10.42, "CCSD(T)": 10.45}], "agreement": {"margin": 0.05, "all methods": {"on_each_member's_sign": {"agree": 4, "disagree": 0}, "on_each_pair's_order": {"agree": 5, "disagree": 1}}, "PBE0-D3(BJ) against ωB97M-V": {"on_each_member's_sign": {"agree": 4, "disagree": 0}, "on_each_pair's_order": {"agree": 5, "disagree": 0, "too_close_to_tell": 1}, "mean_difference": 0.06, "mean_absolute_difference_as_percent_of_the_mean_size": 0.6, "mean_absolute_difference_in_changes_between_members_as_percent_of_their_mean_size": 8.9}, "r²SCAN-D4 against ωB97M-V": {"on_each_member's_sign": {"agree": 4, "disagree": 0}, "on_each_pair's_order": {"agree": 5, "disagree": 0, "too_close_to_tell": 1}, "mean_difference": 0.0675, "mean_absolute_difference_as_percent_of_the_mean_size": 0.8, "mean_absolute_difference_in_changes_between_members_as_percent_of_their_mean_size": 13.7}, "B2GP-PLYP-D3(BJ) against ωB97M-V": {"on_each_member's_sign": {"agree": 4, "disagree": 0}, "on_each_pair's_order": {"agree": 5, "disagree": 0, "too_close_to_tell": 1}, "mean_difference": -0.0175, "mean_absolute_difference_as_percent_of_the_mean_size": 0.3, "mean_absolute_difference_in_changes_between_members_as_percent_of_their_mean_size": 10.3}, "CCSD(T) against ωB97M-V": {"on_each_member's_sign": {"agree": 4, "disagree": 0}, "on_each_pair's_order": {"agree": 5, "disagree": 0, "too_close_to_tell": 1}, "mean_difference": 0.0125, "mean_absolute_difference_as_percent_of_the_mean_size": 0.2, "mean_absolute_difference_in_changes_between_members_as_percent_of_their_mean_size": 5.9}}}, {"quantity": "the threshold at 0 K of dissociative attachment, with the electron on what remains, in eV", "methods_and_checks": ["A threshold is the least energy that an electron has to bring for the parts at rest, with no barrier or resonance calculated, and a negative one means that the step gives out energy. Single points in PySCF, in a triple-zeta basis with diffuse functions (quadruple zeta for CCSD(T)), on ωB97X-D3(BJ) structures, with a shared spin–orbit shift and, unless the value is vertical, zero-point energy. A member may never have been made. Each ion has the lowest form that any start reached. Other isomers weren't searched for, and may lie lower. Thresholds of attachment aren't checked against measurements."], "members": [{"member": "e⁻ + Sn(SiH3) → Sn⁻ + SiH3", "ωB97M-V": 1.07, "PBE0-D3(BJ)": 0.92, "r²SCAN-D4": 0.73, "B2GP-PLYP-D3(BJ)": 1.05, "CCSD(T)": 0.88}, {"member": "e⁻ + SnH(SiH3) → SnH⁻ + SiH3", "ωB97M-V": 1.11, "PBE0-D3(BJ)": 0.95, "r²SCAN-D4": 0.73, "B2GP-PLYP-D3(BJ)": 1.11, "CCSD(T)": 0.98}, {"member": "e⁻ + SnH2(SiH3) → SnH2⁻ + SiH3", "ωB97M-V": 0.61, "PBE0-D3(BJ)": 0.56, "r²SCAN-D4": 0.43, "B2GP-PLYP-D3(BJ)": 0.63, "CCSD(T)": 0.53}, {"member": "e⁻ + SnH3(SiH3) → SnH3⁻ + SiH3", "ωB97M-V": 0.99, "PBE0-D3(BJ)": 0.95, "r²SCAN-D4": 0.8, "B2GP-PLYP-D3(BJ)": 1.04, "CCSD(T)": 0.94}], "agreement": {"margin": 0.05, "all methods": {"on_each_member's_sign": {"agree": 4, "disagree": 0}, "on_each_pair's_order": {"agree": 3, "disagree": 2, "too_close_to_tell": 1}}, "PBE0-D3(BJ) against ωB97M-V": {"on_each_member's_sign": {"agree": 4, "disagree": 0}, "on_each_pair's_order": {"agree": 3, "disagree": 0, "too_close_to_tell": 3}, "mean_difference": -0.1, "mean_absolute_difference_as_percent_of_the_mean_size": 10.6, "mean_absolute_difference_in_changes_between_members_as_percent_of_their_mean_size": 29.1}, "r²SCAN-D4 against ωB97M-V": {"on_each_member's_sign": {"agree": 4, "disagree": 0}, "on_each_pair's_order": {"agree": 3, "disagree": 2, "too_close_to_tell": 1}, "mean_difference": -0.273, "mean_absolute_difference_as_percent_of_the_mean_size": 28.8, "mean_absolute_difference_in_changes_between_members_as_percent_of_their_mean_size": 47.5}, "B2GP-PLYP-D3(BJ) against ωB97M-V": {"on_each_member's_sign": {"agree": 4, "disagree": 0}, "on_each_pair's_order": {"agree": 4, "disagree": 0, "too_close_to_tell": 2}, "mean_difference": 0.0125, "mean_absolute_difference_as_percent_of_the_mean_size": 2.4, "mean_absolute_difference_in_changes_between_members_as_percent_of_their_mean_size": 14.6}, "CCSD(T) against ωB97M-V": {"on_each_member's_sign": {"agree": 4, "disagree": 0}, "on_each_pair's_order": {"agree": 3, "disagree": 1, "too_close_to_tell": 2}, "mean_difference": -0.113, "mean_absolute_difference_as_percent_of_the_mean_size": 11.9, "mean_absolute_difference_in_changes_between_members_as_percent_of_their_mean_size": 29.7}}}]}